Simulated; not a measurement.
{"formula": "Bi2OS2", "space_group": "P4/nmm", "property": "point defect", "of": {"defect": "S vacancy", "site": ["S", "2c", 0.25, 0.25, 0.8129]}, "method": {"name": "r²SCAN+rVV10 supercell at one k-point, searched from several starting structures in PBEsol, corrected for its size, and set against HSE06's band edges", "program": "VASP 6.6.1, with our DFT code for the band edges and the permittivity, and pydefect 0.10.1 for the correction", "known_error": "Seven anion vacancies' levels were 0.6 eV from measured ones on average; formation energies were 0.5 eV off for Schottky and Frenkel pairs, nearly all in halides, and a like calculation of neutral oxygen vacancies was 0.8 eV off."}, "notes": ["The remaining notes are on the crystal's structure and ground state.", "The ground state's two gaps alone don't show whether spin–orbit coupling has inverted the bands.", "Without spin–orbit coupling, the gap in r²SCAN+rVV10 of a compound of Pb, Bi or Po can be far wider than the real one, as it is in PbTe and Bi₂Te₃.", "With spin–orbit coupling a gap in r²SCAN+rVV10 is usually too narrow, unless the bands are inverted, so it needn't be nearer the real one than the gap without."], "caution": "Some of these results are doubtful; see the notes after them.", "structure": {"origin_choice": 2, "cell": {"a": 3.948, "c": 13.913}, "sites": [["Bi", "2c", 0.25, 0.25, 0.0898], ["Bi", "2c", 0.25, 0.25, 0.6331], ["O", "2a", 0.75, 0.25, 0], ["S", "2c", 0.25, 0.25, 0.3924], ["S", "2c", 0.25, 0.25, 0.8129]], "relaxed_in": "r²SCAN+rVV10", "starting_structure": "a calculated one from the Materials Project"}, "values": {"host_band_gap_eV": 1.28, "stable_charges": null, "transition_levels": [{"charges": "+2/+1", "above_valence_band_eV": null, "below_conduction_band_eV": null}, {"charges": "+1/0", "above_valence_band_eV": null, "below_conduction_band_eV": null}], "formation_energy_with_fermi_level_at_valence_band_top_eV": {"+2": -1.05, "+1": null, "0": 1.22}, "formation_energy_with_fermi_level_in_mid_gap_eV": null, "growth_for_these_energies": {"favours_the_defect": "most", "chemical_potentials_from_elements_at_0_K_eV": {"S": -0.77}, "in_equilibrium_with": ["elemental Bi", "solid Bi₂O₂S from the Materials Project"]}, "opposite_growth": {"chemical_potentials_from_elements_at_0_K_eV": {"S": -0.41}, "in_equilibrium_with": ["solid Bi₂S₃ from the Materials Project", "solid Bi₂O₂(SO₄) from OQMD"], "adds_to_formation_energy_eV": 0.36}, "unpaired_electrons": {"+2": 0, "+1": 1, "0": 0}}, "ground_state": {"method": "r²SCAN+rVV10", "program": "our DFT code", "energy_above_hull_meV_per_atom": 0, "magnetic_order": "none"}, "notes_on_the_results": {"notes": ["Charges from +2 to 0 were calculated, in a supercell of 80 atoms whose images lie 11.2 Å apart. There, at one mean-value k-point, away from Γ, VASP relaxed six defect structures with PBEsol, and then, with r²SCAN+rVV10, the best at each charge that the defect held. A relaxation stops, often at its first step in the second functional, once it is predicted to gain under 4 meV more in the first or 8 meV in the second, and that gain is counted. One that runs out of steps may have up to 50 meV left. The size correction (after Kumagai and Oba) uses a static permittivity of 27 to over 200 by axis. Of two sites it is on the one that is lowest at a charge of +2, by 1.16 eV in PBEsol. Its other charges were started only there, and on another site its levels may differ.", "Aligned by the mean electrostatic potential, HSE06's valence-band top lies 0.19 eV below r²SCAN+rVV10's, and its conduction-band bottom 0.02 eV above r²SCAN+rVV10's, whose gap is 1.08 eV with the supercell's settings. These values leave out spin–orbit coupling, which narrows the ground state's gap by 0.59 eV. Unless it is said below, a deep level stays put while those edges move, so its depth changes by that edge's shift.", "The charges' crossing (+2/0) lies 1.13 eV above the valence-band top.", "At a charge of +2, its nearest Bi (at first 2.50 Å away) moves about 0.6 Å outwards. At a charge of 0, its nearest Bi (at first 2.50 Å away) moves about 0.55 Å inwards. At a charge of +1 the defect has the localised electron. 51% of its orbital is on one Bi. The Bi's 5 bonds to S, of 2.62 to 2.77 Å, lengthen by between 0.01 and 0.96 Å. The Bi moves 0.92 Å relative to those neighbours.", "The following capture's numbers are only for information, and aren't settled, since the energy of one of its two charges isn't. At a charge of +1 the defect can capture a hole from the valence-band top, which frees 1.06 eV. The atoms then move, by 13.3 amu^½ Å in mass-weighted distance, and give 0.83 eV to phonons, so the emission peaks at 0.23 eV. Of that relaxation, 0.16 eV is the correction for the cell's size, mostly for the ions' polarisation beyond it. The motion and its forces are only those within the cell. By the forces that set off that motion, the phonons' mean energy is 10 meV, and so the Huang–Rhys factor is 84. That makes the band 0.21 eV wide at half its height in the cold, and 0.49 eV at 300 K. The two states' parabolas cross 0.02 eV up, which is the classical barrier to capture without light. Any error in HSE06's gap passes into these energies.", "No run was made at a negative charge, since the search stops where PBEsol shows no level of the defect's own for more electrons, so such a state isn't ruled out.", "At a charge of +1 the electron is loosely trapped. In our tests such ones came out up to 1.1 eV deeper than in HSE06, so that charge's energy and levels aren't settled. That charge may be the lowest in mid-gap, so the energy there isn't settled. A separate search, for the crystal's doping limits, found this defect lower, with a formation energy at the valence-band top of 2.17 eV at a charge of −1, though perhaps on another site. So a stable charge or a level may be missing or wrong here.", "These numbers aren't settled, and are only for information. The charges that came out stable are +2, +1 and 0. With the Fermi level at the valence-band top, the formation energy came out at 0.01 eV at a charge of +1. A localised carrier's energy is from an orbital of the distorted cell without it, and moves with its band edge from r²SCAN to HSE06. Counted from the valence-band top, the runs put the level (+2/+1) at 1.06 eV and the level (+1/0) at 1.21 eV. In mid-gap the formation energy came out at 0.23 eV.", "O₂ is taken as no richer than at 1000 K and 1 bar, and all else is at 0 K. With the Fermi level less than 0.53 eV above the valence-band top its energy is below zero, so it would form until it had pushed the Fermi level back."]}, "run_times": {"this_property": ["Our DFT code, r²SCAN single point, 2 runs (10 atoms): 5 s (50 k-points) and 6 s (196 k-points) on 4 vCPUs.", "Our DFT code, r²SCAN single point with band energies, 7 runs (10 atoms): from 5 s (50 k-points, bands at 7 k-points) to 9 s (50 k-points, bands at 10 k-points) on 4 vCPUs, summing to 52 s.", "Our DFT code, HSE06 single point with band energies (10 atoms, 98 k-points, bands at 2 k-points): 31 s on 16 vCPUs (AMD EPYC).", "Our DFT code, r²SCAN DFPT Γ-point phonons, permittivity and Born charges with their ground state (10 atoms, 128 k-points, 672-point k-mesh for the field's response in a reduced basis): 4.5 min on 16 vCPUs (AMD EPYC).", "Our DFT code, r²SCAN DFPT Γ-point phonons with their ground state (10 atoms, 400 k-points): 4.0 min on 16 vCPUs (AMD EPYC).", "pydefect, finite-size charge corrections, 13 runs: 3 to 21 s each on 4 vCPUs (AMD EPYC), summing to 1.7 min.", "Its runs, timed or not, include those on the perfect crystal, and any on an element, but not those behind its hull of competing phases."]}}